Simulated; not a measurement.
{"formula": "Zr3Ti2Bi3", "space_group": "P6_3/mcm", "property": "orbital make-up of the electronic states", "method": {"name": "r²SCAN, with Löwdin's projections of the states", "program": "our DFT code", "known_error": "In our tests on 61 crystals, our DFT code and VASP agreed within 0.05 eV on a centre and 1 point on a share nine times in ten, but another choice of orbitals often changes a share by 10 to 60% of itself, and typically moves a centre by 0.1 eV, or by 0.3 for an early metal's d and 0.7 for a metal's p."}, "notes": ["Our DFT code projects the states on free atoms' orbitals, made orthogonal by Löwdin's method, and our own script averages over energy, so counts and shares are approximate.", "A shell's centre is the mean energy of the middle 80% of its filled states, over all its element's atoms, and its marks are the means around their 10% and 90% points. Its count includes its share of the bonds, so a formally empty shell has one too.", "Energies are from the Fermi level, and states are counted down to −17 eV. A shell may have gaps between its marks, so its centre is a mean and needn't be a level. Weight in a distant band can pull a mark far out, and the centre too.", "Densities of states are of both spins, and are converged to about 5%, except beside narrow peaks and in dips. Those at the Fermi level are averaged over about 0.1 eV, so beside a steep edge they take in its tail.", "The rest of the states lies in shells that aren't named, such as most elements' outer s, or in no orbital, as between the atoms. Most metals' empty p shells aren't projected on, so their neighbours' counts and shares take in part of that weight.", "These states are calculated without spin–orbit coupling, which would split Bi 6p."], "caution": "The crystal's structure or ground state is in some doubt; see the notes after the results.", "values": {"filled_shells": {"Zr 4d": {"electrons_per_atom": 3.2, "centre_eV": -1.87, "lower_mark_eV": -5.4, "upper_mark_eV": -0.2}, "Ti 3d": {"electrons_per_atom": 3.1, "centre_eV": -1.52, "lower_mark_eV": -4.3, "upper_mark_eV": -0.3}, "Bi 6s": {"electrons_per_atom": 1.6, "centre_eV": -12.12, "lower_mark_eV": -13.1, "upper_mark_eV": -9.5}, "Bi 6p": {"electrons_per_atom": 3.6, "centre_eV": -3.95, "lower_mark_eV": -5.7, "upper_mark_eV": -2.2}}, "states_at_the_fermi_level_per_eV_per_atom": 0.87, "mean_states_per_eV_per_atom_in_ranges_from_the_fermi_level": {"−1.5 to 0 eV": 0.8, "−0.3 to 0 eV": 0.89, "0 to 0.3 eV": 0.75, "0 to 1.5 eV": 0.99}, "shares_at_the_fermi_level_percent": {"Zr 4d": 58, "Ti 3d": 32, "Bi 6p": 3, "Bi 6s": 1, "the rest": 6}, "states_at_the_fermi_level_per_eV_per_atom_of_its_element": {"Zr 4d": 1.35, "Ti 3d": 1.11, "Bi 6s": 0.013, "Bi 6p": 0.073}}, "structure": {"cell": {"a": 8.469, "c": 5.699}, "sites": [["Zr", "6g", 0.2364, 0, 0.25], ["Ti", "4d", "1/3", "2/3", 0], ["Bi", "6g", 0.6016, 0, 0.25]], "relaxed_in": "r²SCAN", "starting_structure": "a calculated one from the Alexandria database"}, "ground_state": {"method": "r²SCAN", "program": "our DFT code", "energy_above_hull_meV_per_atom": 74, "magnetic_order": "ferromagnetic", "kind_of_order_is_decided_in_this_method": false}, "notes_on_the_results": {"notes": ["Within 1.5 eV of the Fermi level the density of states, per eV and atom and averaged over about 0.1 eV, is highest (1.46) at +1.30 eV. Within 1.5 eV of the Fermi level it is lowest (0.58) at −0.55 eV.", "The remaining notes are on the crystal's structure and ground state.", "The magnetic order is undecided, since the lowest states are too close to rank with confidence. DFT often gives a metal weak moments that the real one lacks, so this one's may not be real."]}, "run_times": {"this_property": ["Our DFT code, r²SCAN single point with density of states, 2 runs (16 atoms, 972-point k-mesh for the density of states, spin-polarised): 82 s (150 k-points) and 3.5 min (640 k-points) on 16 vCPUs (Intel Xeon)."]}}